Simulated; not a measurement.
{"formula": "Sr2N2Cl", "space_group": "C2/c", "property": "relaxed structure and formation energy", "method": {"name": "r²SCAN", "program": "dft", "known_error": "On compounds other than oxides and halides in our tests, it missed measured formation enthalpies by 0.06 eV per atom and volumes by 1.6% on average. Its competing phases and elements may have used any of our builds. Put on one zero, their energies agreed within 0.13 meV per atom in nine of ten, but about one magnetic run in fifty ended in another state."}, "notes": ["A learned potential took the relaxation's first steps, and DFT finished it. No distortion of lower symmetry was looked for, except any that an order of spins or orbitals brings, so the crystal may be unstable against one.", "The hull is built from a list of measured and predicted phases of these elements, in the same method. Most of those were relaxed by a learned potential and then loosely by DFT, which in a few left the potential's cell as it was.", "The formation energy is relative to fcc Sr (ferromagnetic in r²SCAN, unlike the real metal; the moments lower that metal by about 8 meV per Sr atom), N₂ molecules and Cl₂ molecules.", "Our list of phases has no other structure of this formula, so none was compared.", "Its gap is called direct or indirect in the zone of the magnetic cell, which is twice as large as the crystal's primitive cell and folds its bands.", "r²SCAN can choose the wrong magnetic order, or give one to a crystal that really has none."], "caution": "Some of these results are doubtful; see the notes after them.", "values": {"formation_energy_eV_per_atom": -1.379, "energy_above_hull_meV_per_atom": 15, "cohesive_energy_eV_per_atom": 4.27, "band_gap_eV": 0.16, "gap_is_direct": false, "least_direct_gap_eV": 0.4, "density_g_per_cm3": 3.96, "volume_Å3_per_atom": 20.03, "magnetic_order": "antiferromagnetic", "kind_of_order_is_decided_in_this_method": true, "net_moment_μB_per_formula_unit": 0.0, "dimensions_of_bonding": 3, "is_polar": false, "nearest_neighbours_Å": {"N–N": 1.32, "Sr–N": 2.37, "Sr–Cl": 3.06}, "neighbours": {"Sr": "5 N at 2.37 to 2.88 Å and 3 Cl (1 at 3.06, 1 at 3.14 and 1 at 3.24 Å)", "N": "1 N at 1.32 Å and 5 Sr at 2.37 to 2.88 Å", "Cl": "6 Sr (2 at 3.06, 2 at 3.14 and 2 at 3.24 Å)"}, "shortest_distances_of_other_pairs_Å": {"Sr–Sr": 3.62}, "lowest_mixture_of_other_formulas": [{"formula": "SrN2", "space_group": "I4/mmm", "share_of_atoms": 0.45, "formation_energy_eV_per_atom": -0.654, "structure_is_from": "the Materials Project"}, {"formula": "Sr2NCl", "space_group": "R-3m", "share_of_atoms": 0.4, "formation_energy_eV_per_atom": -1.68, "structure_is_from": "the Materials Project"}, {"formula": "SrCl2", "space_group": "Fm-3m", "share_of_atoms": 0.15, "formation_energy_eV_per_atom": -2.853, "structure_is_from": "the Materials Project"}], "energy_above_that_mixture_meV_per_atom": 15}, "structure": {"cell": {"a": 14.647, "b": 4.108, "c": 6.825, "beta": 102.7}, "sites": [["Sr", "8f", 0.1479, 0.2032, 0.1575], ["N", "8f", 0.222, 0.3587, 0.5273], ["Cl", "4e", 0, 0.7354, 0.25]], "relaxed_in": "r²SCAN", "before_relaxation": {"source": "a calculated one from the Alexandria database", "space_group": "C2/c", "cell": {"a": 14.747, "b": 4.153, "c": 6.845, "beta": 102.28}, "sites": [["Sr", "8f", 0.1489, 0.1981, 0.1506], ["N", "8f", 0.2237, 0.3644, 0.5253], ["Cl", "4e", 0, 0.7412, 0.25]]}}, "notes_on_the_results": {"notes": ["Through its 5 N and 3 Cl, Sr shares faces with 4 Sr, edges with 10 Sr, and corners with 3 Sr.", "The relaxed crystal is itself among the listed phases, one from Alexandria.", "In its magnetic order, a distortion shifts atoms by up to 0.01 Å, which is averaged out in the structure that is given.", "In r²SCAN, a gap as narrow as this crystal's is often half the real one, or less."]}, "run_times": {"relaxation_and_ground_state": ["The learned potential PET-MAD, first guess at the structure, which DFT may not use (10 atoms): 15 s on 4 vCPUs (AMD EPYC).", "r²SCAN single point, 2 runs (10 atoms): 8 s (160 k-points, light settings) and 9 s (60 k-points, spin-polarised) on 4 vCPUs (Intel Xeon).", "r²SCAN single point, 11 runs (spin-polarised): from 7 s (10 atoms, 160 k-points, light settings) to 38 s (20 atoms, 96 k-points, light settings) on 16 vCPUs, summing to 3.2 min.", "r²SCAN relaxation, 4 runs (spin-polarised): from 21 s (10 atoms, 200 k-points, 6 steps) to 99 s (20 atoms, 280 k-points, 2 steps) on 16 vCPUs, summing to 4.0 min.", "r²SCAN single point with band energies, 2 runs (20 atoms, 280 k-points, spin-polarised): 2.8 min (bands at 37 k-points) and 3.8 min (bands at 149 k-points) on 16 vCPUs (Intel Xeon).", "Together these used 3.7 vCPU-hours."]}}